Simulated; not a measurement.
{"formula": "Tl2GeBr2F2", "space_group": "I4/mmm", "property": "band gap", "method": {"name": "HSE06, without phonons or spin–orbit coupling, but for the values that name the coupling", "program": "dft", "known_error": "In our tests on 150 semiconductors to which it gave 1 to 4 eV, HSE06 missed the measured gap by 0.3 eV on average, and was up to about 1 eV too narrow in ionic ones."}, "notes": ["HSE06's band edges were sought on its k-mesh, at points where the ground state's bands lie at or near their edges, and where its own levels pointed to a narrower gap. So a place that symmetry doesn't fix is usually taken from those bands, and is only rough.", "The change that spin–orbit coupling makes to the gap is from HSE06 made self-consistent with it.", "In our tests on five halides of Tl or Pb, HSE06's gap with the coupling was 0.4 to 1.0 eV narrower than the measured one.", "Coordinates of k are in the reciprocal axes of the conventional cell."], "structure": {"cell": {"a": 4.535, "c": 16.675}, "sites": [["Tl", "4e", 0, 0, 0.3737], ["Ge", "2a", 0, 0, 0], ["Br", "4e", 0, 0, 0.172], ["F", "4c", 0, 0.5, 0]], "relaxed_in": "r²SCAN", "starting_structure": "a calculated one from the Open Quantum Materials Database"}, "values": {"band_gap_eV": 3.16, "gap_type": "indirect", "valence_top_at": "zone-boundary point k = (0.5, 0.5, 0)", "conduction_bottom_at": "near k = (0.5, 0.24, 0.5)", "least_direct_gap_eV": 3.42, "least_direct_gap_at": "zone-boundary point k = (0.5, 0.5, 0)", "band_gap_with_spin_orbit_eV": 3.05, "least_direct_gap_with_spin_orbit_eV": 3.4}, "ground_state": {"method": "r²SCAN", "program": "dft", "energy_above_hull_meV_per_atom": 129, "band_gap_eV": 2.61, "band_gap_with_spin_orbit_eV": 2.5, "magnetic_order": "none"}, "run_times": {"this_property": ["HSE06 single point with band energies, 2 runs (7 atoms): 7 s (25 k-points, bands at 3 k-points) and 16 s (75 k-points, bands at 4 k-points) on 16 vCPUs (Intel Xeon).", "HSE06+SOC single point with band energies (7 atoms, 25 k-points, bands at 3 k-points): 45 s on 16 vCPUs (Intel Xeon).", "Together these used 18 vCPU-minutes."]}}